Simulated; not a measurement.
{"formula": "Ge5Te4Se", "space_group": "I4/mmm", "property": "surface energy and work function", "of": {"face": "(1 0 7)", "termination": "half a plane of Se, with Ge at 0.27 Å beneath it as cut"}, "method": {"name": "r²SCAN+rVV10 on a slab", "program": "dft", "known_error": "In our r²SCAN tests, work functions were 0.2 eV too low on average and up to 0.7 (37 faces of 16 crystals), and five elements' mean surface energies within 21% of measurement; compounds' are untested."}, "notes": ["The surface stress is rough: in our test on one face of a metal, it went from 0.8 to 1.9 N/m with the mesh and the thickness.", "The cut leaves half of one plane on each side, and a face that ends in a whole plane can have very different values.", "The cut breaks 16.3 Ge–Te (2.92 to 3.03 Å) and 3.5 Ge–Se (2.80 to 2.94 Å) bonds per nm², for the two new faces together.", "The slab is bare and stoichiometric. A learned potential (PET-OMat) chose its cut and starting positions, from which r²SCAN+rVV10 relaxed it, with its middle held. A reconstruction may have been missed, and no other thickness was tried.", "The values leave out spin–orbit coupling."], "caution": "Some of these results are doubtful; see the notes after them.", "values": {"surface_energy_J_per_m2": null, "work_function_eV": 4.5, "tensile_surface_stress_averaged_over_directions_N_per_m": 0.7, "outer_atoms_move_out_from_slab_middle_A": {"Se": -0.27}}, "structure": {"cell": {"a": 4.158, "c": 29.33}, "sites": [["Ge", "2a", 0, 0, 0], ["Ge", "4e", 0, 0, 0.2013], ["Ge", "4e", 0, 0, 0.4046], ["Te", "4e", 0, 0, 0.0994], ["Te", "4e", 0, 0, 0.3012], ["Se", "2b", 0, 0, 0.5]], "relaxed_in": "r²SCAN+rVV10", "starting_structure": "a calculated one from the Materials Project", "slab": {"atoms": 80, "thickness_A": 11.8, "surface_cell": {"a": 8.32, "b": 20.77, "gamma": 95.7}}}, "ground_state": {"method": "r²SCAN+rVV10", "program": "dft", "energy_above_hull_meV_per_atom": 70, "magnetic_order": "none"}, "notes_on_the_results": {"notes": ["Relaxed in a learned potential, the crystal would itself distort in this face's cell. That may have lowered the surface energy by up to 0.05 J/m², so it isn't given as a value. The slab's free planes may have distorted too, so its other values are less sure.", "The slab has a gap of 0.11 eV, at whose middle the Fermi level is taken.", "Another cut of this face gives 0.45 J/m², as the mean of its two sides.", "Another cut of this face, which the learned potential puts about as low or lower, wasn't calculated to the end or failed a check.", "The remaining notes are on the crystal's structure and ground state.", "In r²SCAN+rVV10, a gap as narrow as this crystal's is often half the real one, or less."]}, "run_times": {"this_property": ["The learned potential PET-OMat, first guess at the structure, which DFT may not use (10 atoms): 10 s on 4 vCPUs (AMD EPYC).", "The learned potential PET-OMat, screening and relaxations of candidate slabs, 4 runs (at most 128 atoms): from 40 s (1 face) to 5.2 min (14 faces) on 16 vCPUs (AMD EPYC), summing to 9.7 min.", "r²SCAN+rVV10 relaxation in a fixed cell, 7 runs (cell with vacuum): from 93 s (50 atoms, 14 k-points, 6 steps) to 6.9 min (100 atoms, 8 k-points, 5 steps) on 16 vCPUs, summing to 21 min.", "r²SCAN+rVV10 single point, 12 runs: from 36 s (10 atoms, 1,250 k-points) to 7.1 min (100 atoms, 15 k-points, cell with vacuum) on 16 vCPUs (AMD EPYC), summing to 29 min.", "r²SCAN+rVV10 single point with band energies, 6 runs (cell with vacuum): from 2.2 min (40 atoms, 39 k-points, bands at 14 k-points) to 9.5 min (100 atoms, 15 k-points, bands at 10 k-points) on 16 vCPUs (AMD EPYC), summing to 27 min.", "Together these used 23 vCPU-hours.", "These runs were for 7 cuts of its faces together."]}}